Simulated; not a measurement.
{"formula": "Ba2MnScS5", "space_group": "Cmc2_1", "property": "refractive index and optical absorption", "method": {"name": "r²SCAN+rVV10 by independent particles, moved to HSE06's gap, without excitons, local fields, phonons or spin–orbit coupling", "program": "dft", "known_error": "We have no test on magnets, and in our tests on 54 other crystals with direct gaps over 1.2 eV, it missed the refractive index measured below the gap by 3% on average."}, "notes": ["HSE06 can hold up moments and open a false gap in a compound that is really a metal, as many with one d electron or a mixed valence are.", "The onsets share the error of HSE06's gap. In our tests on 44 magnetic insulators of 3d metals, HSE06 missed the measured gap, mostly an edge of absorption, by 0.7 eV on average, and was usually too wide.", "The remaining notes are on the crystal's structure and ground state.", "Without a U, the gap in r²SCAN+rVV10 of a compound with moments on an open d shell can be several times too narrow.", "r²SCAN+rVV10 can choose the wrong magnetic order, or give one to a crystal that really has none."], "caution": "Some of these results are doubtful; see the notes after them.", "structure": {"cell": {"a": 4.081, "b": 17.463, "c": 12.451}, "sites": [["Ba", "4a", 0, 0.1255, 0], ["Ba", "4a", 0, 0.1276, 0.3622], ["Mn", "4a", 0, 0.4394, 0.2486], ["Sc", "4a", 0, 0.2004, 0.6684], ["S", "4a", 0, 0.0382, 0.6701], ["S", "4a", 0, 0.3085, 0.0388], ["S", "4a", 0, 0.3123, 0.3121], ["S", "4a", 0, 0.3396, 0.6799], ["S", "4a", 0, 0.4964, 0.4075]], "relaxed_in": "r²SCAN+rVV10", "starting_structure": "a calculated one from the Alexandria database"}, "values": {"refractive_index_at_long_wavelengths": 2.78, "electronic_permittivity": 7.74, "refractive_index_at_589_nm": 2.22, "refractive_index_at_589_nm_by_polarisation": {"along a": 1.81, "along b": 2.34, "along c": 2.47}, "birefringence_at_long_wavelengths": 0.338, "birefringence_at_589_nm": 0.66, "abbe_number": null, "onset_of_direct_absorption_at_1_per_μm_eV": 1.07, "onset_above_band_gap_eV": 0.11, "onset_of_direct_absorption_at_10_per_μm_eV": 1.14, "direct_absorption_at_589_nm_per_μm": 12, "efficiency_of_an_ideal_solar_cell_0.5_μm_thick_by_direct_absorption_percent": 27.5}, "ground_state": {"method": "r²SCAN+rVV10", "program": "dft", "energy_above_hull_meV_per_atom": 63, "magnetic_order": "antiferromagnetic"}, "notes_on_the_results": {"notes": ["Every transition is moved up by 0.69 eV, which makes the least direct gap 1.07 eV, as in HSE06. The band gap in HSE06 is 0.96 eV, and without phonons nothing is absorbed between the two.", "The transition across r²SCAN+rVV10's least direct gap is weak: its Kane energy 2|p|²/m is 0.13 eV, as a mean over polarisations (0.26 along a, 0.03 along b and 0.10 along c). That is summed over the 2 transitions within about 0.03 eV of the lowest. The first transition at that point whose mean Kane energy is 1 eV or more lies 2.61 eV higher. But absorption is strong just above that gap, so the transition across the least direct gap doesn't describe the edge.", "The polarisations' onsets lie close together: their spread, from where one reaches 1 per μm to where all do, is 0.03 eV.", "Up to 8 eV, the mean ε₂, smoothed, has peaks of 7.4 at 1.2 eV, 3.1 at 1.7 eV, 5.4 at 4.6 eV and 7.3 at 7.3 eV.", "Light of 589 nm lies above the direct gap, so the index there is the real part of a complex one, which we haven't tested and which can change fast with the wavelength. The mean index doesn't rise from 656 nm to 486, where it is 2.66 and 2.48, so it has no Abbe number.", "Sunlight (AM1.5G) offers 50.7 mA/cm² above the band gap of 0.96 eV, of which a film 500 nm thick on a mirror, with no reflection at its front, absorbs 44.9 by direct transitions. With only the radiative loss of a perfect absorber with that gap, a film's efficiency would be 27.5%. That is as uncertain as the absorption near the edge.", "The shift exceeds the gap that it corrects, so the strength of the absorption near the edge is uncertain. Where that absorption is strong, the index is uncertain too, even at long wavelengths. In a magnet one shift for all transitions is crude, and those within an ion's own shell, which colour many such crystals, are missing.", "The order of its spins splits polarisations that the given structure makes alike, so the spread of the onsets is unsure, and the birefringence may owe something to that order."]}, "run_times": {"this_property": ["HSE06 single point with band energies (36 atoms, 8 k-points, bands at 7 k-points, spin-polarised): 5.6 min on 32 vCPUs (Intel Xeon).", "PBEsol+U single point, 2 runs (36 atoms, 4 k-points, spin-polarised): 20 to 25 s each on 4 vCPUs (AMD EPYC).", "PBEsol+U search for the lowest filling of the orbitals (36 atoms, 4 k-points, spin-polarised, light settings): 25 s on 4 vCPUs (AMD EPYC).", "HSE06 single point with band energies (36 atoms, 8 k-points, bands at 7 k-points, spin-polarised): 20 min on 32 vCPUs (AMD EPYC).", "r²SCAN+rVV10 single point with independent-particle optics, 2 runs (36 atoms, 96 k-points, spin-polarised): 4.6 min (1 k-point for the optics, 125 empty bands) and 3.2 h (241 empty bands) on 16 vCPUs (AMD EPYC).", "Together these used 66 vCPU-hours."]}}